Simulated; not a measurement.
{"formula": "Cu4Sn2S5", "space_group": "R-3m", "property": "plasma frequency and Fermi velocity", "method": {"name": "r²SCAN", "program": "The DFT code and BoltzTraP2 26.3.1", "known_error": "In our tests on 28 metals, its plasma frequencies missed the measured ones by 13% in the median and were mostly too high, most of all in the magnets Fe and FeSn, at 1.7 and 2.6 times the measured."}, "notes": ["BoltzTraP2 interpolated the bands from 280 irreducible k-points. The sums over the Fermi surface are at 300 K, without spin–orbit coupling. The plasma frequency is Drude's, unscreened. All electrons are taken to have one mean free path λ, which isn't calculated. Correlations that make electrons heavier are left out."], "structure": {"cell": {"a": 3.822, "c": 49.237}, "sites": [["Cu", "6c", 0, 0, 0.0903], ["Cu", "6c", 0, 0, 0.1856], ["Sn", "6c", 0, 0, 0.37], ["S", "3a", 0, 0, 0], ["S", "6c", 0, 0, 0.1359], ["S", "6c", 0, 0, 0.26]], "relaxed_in": "r²SCAN", "starting_structure": "a calculated one from the Alexandria database"}, "values": {"plasma_frequency_eV": 2.56, "rms_fermi_velocity_1e5_m_per_s": 3.1, "resistivity_times_mean_free_path_1e-16_ohm_m2": 24.5, "lowest_plasma_frequency_eV": 1.82, "highest_plasma_frequency_eV": 2.86, "resistivity_times_mean_free_path_along_best_axis_1e-16_ohm_m2": 19.8, "resistivity_times_mean_free_path_along_worst_axis_1e-16_ohm_m2": 46.9}, "ground_state": {"method": "r²SCAN", "program": "dft", "energy_above_hull_meV_per_atom": 119, "magnetic_order": "none"}, "notes_on_the_results": {"notes": ["The plasma frequency is 2.86 eV in the ab plane and 1.82 along c, with a root mean square of 2.56. On their own k-mesh, these sums have 0.49 states per eV and atom at the Fermi level.", "The resistivity times λ is 19.8 × 10⁻¹⁶ Ω m² in the ab plane and 46.9 along c, with a harmonic mean of 24.5."]}, "run_times": {"this_property": ["r²SCAN single point with band energies (11 atoms, 200 k-points, bands at 40 k-points): 10 s on 4 vCPUs (AMD EPYC).", "r²SCAN single point with band energies, 4 runs (11 atoms, 200 k-points): from 10 s (bands at 132 k-points) to 17 s (bands at 320 k-points) on 16 vCPUs, summing to 57 s.", "BoltzTraP2, band interpolation and Boltzmann transport, 3 runs (11 atoms, 10 bands): from 3 s (40 irreducible k-points) to 3 s (280 irreducible k-points) on 4 vCPUs (AMD EPYC), summing to 9 s.", "Together these used 16 vCPU-minutes."]}}